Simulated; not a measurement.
{"formula": "TlAgTe2", "space_group": "I-4m2", "property": "cell", "units": {"volume": "Å³ per atom", "a": "Å", "c": "Å"}, "notes": ["A calculated cell leaves out zero-point and thermal expansion, unless its method names them.", "The starting structure is a calculated one from the Materials Project, with 4 atoms in the primitive cell.", "A method without structure_from relaxed the crystal itself. Its time sums all of its runs on this crystal, with any search of magnetic orders. A method with structure_from starts from that ground state, whose runs its time leaves out, and so does one with relaxed_again_from, which then relaxes the crystal by its own method. Runs on elements and free atoms, which many crystals share, are mostly left out too. Machines differ, so like runs' times can differ severalfold. K-points are counted before symmetry."], "caution": "Some of these results are doubtful; see the notes after them.", "calculated": {"the local density approximation": [{"method": "LDA", "program": "our DFT code", "values": {"volume": 26.84, "a": 3.349, "c": 19.142}, "vCPU_hours": 0.42, "longest_run": "Our DFT code, LDA relaxation (4 atoms, 2,048 k-points, 10 steps): 73 s on 16 vCPUs (Intel Xeon)"}], "GGAs": [{"method": "AM05", "program": "VASP 6.6.1", "values": {"volume": 28.3, "a": 3.473, "c": 18.772}}, {"method": "BLYP", "program": "our DFT code", "values": {"volume": 34.36, "a": 3.861, "c": 18.434}, "vCPU_hours": 0.43, "longest_run": "Our DFT code, BLYP relaxation (4 atoms, 1,600 k-points, 10 steps): 62 s on 16 vCPUs (Intel Xeon)"}, {"method": "PBE", "program": "VASP 6.6.1", "values": {"volume": 30.24, "a": 3.57, "c": 18.983}}, {"method": "PBE", "program": "our DFT code", "values": {"volume": 30.28, "a": 3.569, "c": 19.02}, "vCPU_hours": 0.23, "longest_run": "Our DFT code, PBE relaxation (4 atoms, 2,048 k-points, 6 steps): 29 s on 16 vCPUs (AMD EPYC)"}, {"method": "PBEsol", "program": "our DFT code", "values": {"volume": 27.97, "a": 3.443, "c": 18.872}, "vCPU_hours": 0.64, "longest_run": "Our DFT code, PBEsol relaxation (4 atoms, 2,048 k-points, 14 steps): 2.0 min on 16 vCPUs (Intel Xeon)"}, {"method": "PBEsol", "program": "VASP 6.6.1", "values": {"volume": 27.83, "a": 3.408, "c": 19.173}}, {"method": "revPBE", "program": "our DFT code", "values": {"volume": 31.5, "a": 3.626, "c": 19.167}, "vCPU_hours": 0.22, "longest_run": "Our DFT code, revPBE relaxation (4 atoms, 324 k-points, 9 steps): 58 s on 4 vCPUs (Intel Xeon)"}, {"method": "RPBE", "program": "our DFT code", "values": {"volume": 32.02, "a": 3.651, "c": 19.22}, "vCPU_hours": 0.3, "longest_run": "Our DFT code, RPBE relaxation (4 atoms, 1,944 k-points, 6 steps): 46 s on 16 vCPUs (Intel Xeon)"}], "GGAs with dispersion forces": [{"method": "BEEF-vdW", "program": "VASP 6.6.1", "values": {"volume": 31.65, "a": 3.626, "c": 19.26}}, {"method": "optB86b-vdW", "program": "VASP 6.6.1", "values": {"volume": 29.09, "a": 3.502, "c": 18.972}}, {"method": "optB88-vdW", "program": "VASP 6.6.1", "values": {"volume": 30.12, "a": 3.566, "c": 18.953}}, {"method": "PBE+D3", "program": "our DFT code", "values": {"volume": 28.2, "a": 3.417, "c": 19.323}, "vCPU_hours": 0.3, "longest_run": "Our DFT code, PBE+D3 relaxation (4 atoms, 324 k-points, 14 steps): 43 s on 4 vCPUs (AMD EPYC)"}, {"method": "rev-vdW-DF2", "program": "VASP 6.6.1", "values": {"volume": 29.29, "a": 3.515, "c": 18.967}}, {"method": "revPBE+D3", "program": "our DFT code", "values": {"volume": 27.43, "a": 3.34, "c": 19.674}, "vCPU_hours": 0.3, "longest_run": "Our DFT code, revPBE+D3 relaxation (4 atoms, 324 k-points, 12 steps): 78 s on 4 vCPUs (Intel Xeon)"}, {"method": "rVV10", "program": "VASP 6.6.1", "values": {"volume": 30.94, "a": 3.601, "c": 19.085}}, {"method": "vdW-DF-cx", "program": "VASP 6.6.1", "values": {"volume": 28.01, "a": 3.379, "c": 19.626}}, {"method": "vdW-DF2", "program": "VASP 6.6.1", "values": {"volume": 34.96, "a": 3.816, "c": 19.205}}, {"method": "vdW-DF3-opt2", "program": "VASP 6.6.1", "values": {"volume": 29.06, "a": 3.503, "c": 18.947}}], "meta-GGAs": [{"method": "LAK", "program": "VASP 6.6.1", "values": {"volume": 32.94, "a": 3.697, "c": 19.277}}, {"method": "MS2", "program": "VASP 6.6.1", "values": {"volume": 27.57, "a": 3.351, "c": 19.642}}, {"method": "OFR2", "program": "VASP 6.6.1", "values": {"volume": 28.64, "a": 3.516, "c": 18.529}}, {"method": "revTPSS", "program": "VASP 6.6.1", "values": {"volume": 28.05, "a": 3.38, "c": 19.642}}, {"method": "r²SCAN", "program": "our DFT code", "values": {"volume": 29.95, "a": 3.572, "c": 18.778}, "vCPU_hours": 0.42, "longest_run": "Our DFT code, r²SCAN relaxation (4 atoms, 324 k-points, 9 steps): 1.8 min on 4 vCPUs (Intel Xeon)"}, {"method": "r²SCAN", "program": "VASP 6.6.1", "values": {"volume": 29.95, "a": 3.579, "c": 18.704}}, {"method": "r²SCAN", "program": "ABINIT 10.8.3", "values": {"volume": 29.93, "a": 3.566, "c": 18.831}}, {"method": "r²SCAN+D3", "program": "our DFT code", "values": {"volume": 29.07, "a": 3.517, "c": 18.796}, "vCPU_hours": 0.32, "longest_run": "Our DFT code, r²SCAN+D3 relaxation (4 atoms, 324 k-points, 9 steps): 47 s on 4 vCPUs (AMD EPYC)"}, {"method": "r²SCAN+D4", "program": "our DFT code", "values": {"volume": 29.35, "a": 3.535, "c": 18.787}, "vCPU_hours": 0.37, "longest_run": "Our DFT code, r²SCAN+D4 relaxation (4 atoms, 2,048 k-points, 5 steps): 51 s on 16 vCPUs (Intel Xeon)"}, {"method": "r²SCAN+rVV10", "program": "our DFT code", "values": {"volume": 29.06, "a": 3.516, "c": 18.803}, "vCPU_hours": 0.53, "longest_run": "Our DFT code, r²SCAN+rVV10 relaxation (4 atoms, 324 k-points, 9 steps): 2.2 min on 4 vCPUs (Intel Xeon)"}, {"method": "r²SCAN-L", "program": "VASP 6.6.1", "values": {"volume": 30.75, "a": 3.627, "c": 18.706}}, {"method": "SCAN", "program": "VASP 6.6.1", "values": {"volume": 28.9, "a": 3.505, "c": 18.82}}], "hybrid functionals": [{"method": "B3LYP", "program": "our DFT code", "values": {"volume": 32.55, "a": 3.695, "c": 19.07}, "vCPU_hours": 5.4, "longest_run": "Our DFT code, B3LYP relaxation (4 atoms, 243 k-points, 5 steps): 11 min on 16 vCPUs (Intel Xeon)"}, {"method": "HSE06", "program": "our DFT code", "values": {"volume": 29.46, "a": 3.525, "c": 18.968}, "vCPU_hours": 4.3, "longest_run": "Our DFT code, HSE06 relaxation (4 atoms, 243 k-points, 6 steps): 11 min on 16 vCPUs (Intel Xeon)"}, {"method": "HSE06", "program": "VASP 6.6.1", "values": {"volume": 28.98, "a": 3.597, "c": 17.92}}, {"method": "HSE06+D3", "program": "our DFT code", "values": {"volume": 27.19, "a": 3.406, "c": 18.748}, "vCPU_hours": 2.5, "longest_run": "Our DFT code, HSE06+D3 relaxation (4 atoms, 243 k-points, 6 steps): 3.9 min on 16 vCPUs (Intel Xeon)"}, {"method": "HSEsol", "program": "our DFT code", "values": {"volume": 28.1, "a": 3.468, "c": 18.696}, "vCPU_hours": 2.4, "longest_run": "Our DFT code, HSEsol relaxation (4 atoms, 243 k-points, 5 steps): 2.8 min on 16 vCPUs (AMD EPYC)"}, {"method": "PBE0", "program": "our DFT code", "values": {"volume": 29.41, "a": 3.521, "c": 18.98}, "vCPU_hours": 3.5, "longest_run": "Our DFT code, PBE0 relaxation (4 atoms, 243 k-points, 5 steps): 4.7 min on 16 vCPUs (Intel Xeon)"}, {"method": "r²SCAN0", "program": "our DFT code", "values": {"volume": 29.39, "a": 3.524, "c": 18.925}, "vCPU_hours": 4.4, "longest_run": "Our DFT code, r²SCAN0 relaxation (4 atoms, 243 k-points, 5 steps): 9.5 min on 16 vCPUs (Intel Xeon)"}, {"method": "r²SCANh", "program": "our DFT code", "values": {"volume": 29.7, "a": 3.55, "c": 18.845}, "vCPU_hours": 4.3, "longest_run": "Our DFT code, r²SCANh relaxation (4 atoms, 243 k-points, 5 steps): 8.2 min on 16 vCPUs (Intel Xeon)"}]}, "notes_on_the_results": {"notes": ["This structure dates from 1964 and is doubtful: its published cell changes greatly when it is relaxed."]}}